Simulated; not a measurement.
{"material": "amorphous Ta₂O₅", "defect": "interstitial H", "method": "These results are calculated by density functional theory, in the hybrid HSE06 unless a key names another functional. The film is modelled by 6 periodic cells, with no surface, which were chosen from 8 for a low energy and a wide gap. First the learned potential PET-MAD-S 1.6 quenched them from the melt at about 70 K/ps, with springs to keep hot anions from pairing. r²SCAN then aged each by keeping whichever of over 100 local disturbances lowered it, and r²SCAN+rVV10 relaxed it to zero stress. Plain r²SCAN then relaxed its atoms once more. Each site is a random hollow of a cell. The film only relaxes about the defect, and isn't melted or annealed with it, so an impurity that was there during growth may be bonded otherwise. The search can move the defect by a bond or more, and to another place at each charge. Our plane-wave PAW DFT code relaxed each charge at fixed volume and spin, first in r²SCAN (500 eV) from distorted starts and from the neighbouring charges' structures, and then in HSE06 (450 eV) from the best of those, at Γ. Spin–orbit coupling and zero-point motion are left out. Charged cells have Kumagai and Oba's correction, and vertical levels that of Gake et al., both in our own code, with the film's dielectric constants from perturbation theory in r²SCAN, at Γ in one to three of its cells.", "known_error": "In our tests, mostly on vacancies, H and main-group guests in oxides and nitrides, a site's thermodynamic level in HSE06 moved by 0.05 eV in VASP at the same structures (root mean square), by 0.2 in a cell four times as large, and by 0.2 with 60% more starts, which moved a mean of six sites by 0.1. Most hardly moved, and a few by 1 eV or more. Those starts moved HSE06's vertical levels by 0.4 eV, and formation energies in both HSE06 and r²SCAN by 0.2, apart from two sites in Si₃N₄. Where we compared them, HSE06's gaps of such cells lay from about 1.5 eV under measured ones (SiO₂ and AlN) to about 1 over (Nb₂O₅), so whether a level near an edge is in a real film's gap isn't settled.", "check_against_measurements": "In HSE06, eleven vertical levels in amorphous oxides were 0.9 eV from measured absorption, photoemission and detrapping energies (root mean square), which misses our bar of 0.6, though an absorption also has the attraction that these leave out. The error in a change was 1.2 eV, against 2.1 for predicting none. HSE06's thermodynamic levels in two silicate glasses failed against redox potentials in melts: under 80% of pairs were in order, and changes were worse than predicting none. A melt compensates each charge and these cells don't, and the errors follow the defect's charge, by about 1 eV for each unit.", "definitions": "A level is the Fermi level at which two relaxed charges are equal in energy, whatever barrier lies between them. A vertical level keeps the atoms of its first charge, and has no attraction between electron and hole. Each method's edges are its own highest filled and lowest empty levels of the same cell with nothing added. They can be tail states, and they and the film's own traps can lie on the miscoordinated atoms that a fast quench leaves. U is the level at which a charge gains an electron less that at which it loses one. It is given only at sites where every carrier is on or beside the defect, so its mean needn't be the difference of the mean levels. A carrier counts as spread if under about half of it lies in a sphere of 15 atoms' volume. So small a cell can't hold a shallow, hydrogen-like state. A state with no unpaired electron is spin-restricted. Each method has its own state of each charge, which is the lowest that it found, except that one with a spread carrier has to be 0.7 eV lower to count, and one with a carrier trapped elsewhere 0.5 eV. Charges that weren't tried can be lower, as the film itself can trap further carriers. A bond is any contact within 0.45 Å of the covalent radii's sum that no third atom bridges at over 80°. Formation energies have the Fermi level at the method's own valence edge, and exchange atoms with H₂ molecules. They leave out what the glass itself gained, where undoing the defect shows a gain.", "charges_tried": ["+1", "0", "−1"], "sites": 12, "levels": [{"charges": "+1/0", "above_valence_edge_in_hse06_ev": {"mean": 4.55, "standard_deviation": 0.2, "sites": 12}, "below_conduction_edge_in_hse06_ev": {"mean": 0.33, "standard_deviation": 0.18, "sites": 12}, "above_valence_edge_by_site_in_hse06_ev": [4.39, 4.53, 4.76, 4.99, 4.29, 4.7, 4.37, 4.47, 4.53, 4.53, 4.41, 4.64], "above_valence_edge_where_all_carriers_are_on_or_beside_the_defect_in_hse06_ev": {"mean": 4.63, "standard_deviation": 0.24, "sites": 6}, "above_valence_edge_in_r2scan_ev": {"mean": 3.77, "standard_deviation": 0.27, "sites": 12}, "notes_on_hse06": ["At 6 of the 12 sites a carrier lies mainly on the film's atoms beyond the defect's first neighbours at charge 0, in a trap that the film has anyway or that the defect made.", "At 6 of the 12 sites the spin changes on the atoms beside the H, and hardly on the H itself."]}, {"charges": "0/−1", "above_valence_edge_in_hse06_ev": {"mean": 3.76, "standard_deviation": 0.58, "sites": 12}, "below_conduction_edge_in_hse06_ev": {"mean": 1.12, "standard_deviation": 0.62, "sites": 12}, "above_valence_edge_by_site_in_hse06_ev": [4.83, 4.3, 3.07, 2.83, 3.51, 3.71, 3.91, 4.07, 4.0, 3.41, 4.29, 3.25], "above_valence_edge_where_all_carriers_are_on_or_beside_the_defect_in_hse06_ev": {"mean": 3.47, "standard_deviation": 0.51, "sites": 6}, "above_valence_edge_in_r2scan_ev": {"mean": 2.87, "standard_deviation": 0.64, "sites": 12}, "notes_on_hse06": ["At 6 of the 12 sites a carrier lies mainly on the film's atoms beyond the defect's first neighbours at charge 0, in a trap that the film has anyway or that the defect made.", "At 6 of the 12 sites the spin changes on the atoms beside the H, and hardly on the H itself."]}, {"charges": "+1/−1", "above_valence_edge_in_hse06_ev": {"mean": 4.16, "standard_deviation": 0.23, "sites": 12}, "below_conduction_edge_in_hse06_ev": {"mean": 0.73, "standard_deviation": 0.28, "sites": 12}, "above_valence_edge_by_site_in_hse06_ev": [4.61, 4.41, 3.91, 3.91, 3.9, 4.21, 4.14, 4.27, 4.27, 3.97, 4.35, 3.94], "above_valence_edge_in_r2scan_ev": {"mean": 3.32, "standard_deviation": 0.24, "sites": 12}}], "vertical_levels": [{"from_charge": "0", "to_charge": "+1", "above_valence_edge_in_hse06_ev": {"mean": 3.15, "standard_deviation": 0.25, "sites": 6}, "below_conduction_edge_in_hse06_ev": {"mean": 1.77, "standard_deviation": 0.23, "sites": 6}, "above_valence_edge_by_site_in_hse06_ev": [null, 3.36, 3.15, 3.4, 3.03, 2.71, null, null, null, 3.25, null, null], "notes_on_hse06": ["At 6 of the 12 sites there is no value, as a carrier lay away from the defect, the orbital nearest the gap wasn't the defect's, the changed state wasn't found on it, or a calculation failed. The mean leaves such sites out."]}, {"from_charge": "−1", "to_charge": "0", "above_valence_edge_in_hse06_ev": {"mean": 0.44, "standard_deviation": 0.28, "sites": 12}, "below_conduction_edge_in_hse06_ev": {"mean": 4.44, "standard_deviation": 0.32, "sites": 12}, "above_valence_edge_by_site_in_hse06_ev": [0.91, 0.68, 0.22, 0.34, 0.48, 0.64, 0.68, 0.18, 0.73, 0.23, 0.1, 0.1]}], "u_by_charge_in_hse06_ev": {"0": {"mean": -1.17, "standard_deviation": 0.68, "sites": 6}}, "states_in_hse06": [{"charge": "+1", "sites_by_where_its_carriers_lie": {"on or beside the defect": 12}, "sites_where_it_is_the_lowest_of_the_charges_tried_somewhere_in_the_gap": 12, "sites_by_unpaired_electrons": {"0": 12}, "bonds_of_the_added_H": {"O": {"mean_number": 1.0, "mean_length_angstrom": 0.97}}, "formation_energy_in_hse06_ev": {"mean": -3.74, "standard_deviation": 0.2, "sites": 12}, "formation_energy_in_r2scan_ev": {"mean": -2.9, "standard_deviation": 0.19, "sites": 12}}, {"charge": "0", "sites_by_where_its_carriers_lie": {"some trapped elsewhere in the film": 6, "on or beside the defect": 6}, "sites_where_it_is_the_lowest_of_the_charges_tried_somewhere_in_the_gap": 1, "sites_by_unpaired_electrons": {"1": 12}, "sites_by_element_with_most_spin": {"Ta": 12}, "the_guests_spin_and_bonds_are_of": "the 6 of these sites with no carrier elsewhere", "spin_on_the_added_H_where_the_state_has_unpaired_electrons": {"mean": 0.01, "standard_deviation": 0.01, "sites": 6}, "bonds_of_the_added_H": {"O": {"mean_number": 1.0, "mean_length_angstrom": 0.97}}, "formation_energy_in_hse06_ev": {"mean": 0.82, "standard_deviation": 0.28, "sites": 12}, "formation_energy_in_r2scan_ev": {"mean": 0.87, "standard_deviation": 0.31, "sites": 12}}, {"charge": "−1", "sites_where_it_is_the_lowest_of_the_charges_tried_somewhere_in_the_gap": 12, "sites_by_unpaired_electrons": {"0": 12}, "bonds_of_the_added_H": {"Ta": {"mean_number": 1.7, "mean_length_angstrom": 1.93}}, "formation_energy_in_hse06_ev": {"mean": 4.58, "standard_deviation": 0.39, "sites": 12}, "formation_energy_in_r2scan_ev": {"mean": 3.74, "standard_deviation": 0.38, "sites": 12}}], "film": {"cells": 6, "atoms_in_a_cell": {"O": 75, "Ta": 30}, "atoms_of_all_its_cells_by_number_of_bonds_in_r2scan": {"O": {"2": 305, "3": 144, "4": 1}, "Ta": {"4": 2, "5": 50, "6": 109, "7": 18, "8": 1}}, "density_in_r2scan_rvv10_g_per_cm3": 7.66, "static_dielectric_constant_in_r2scan": 22.49, "electronic_dielectric_constant_in_r2scan": 4.44, "gap_in_hse06_ev": 4.88, "gap_in_r2scan_ev": 3.78, "cells_found_to_trap_one_hole_stably_with_nothing_added_in_hse06": "6 of 6", "level_of_that_hole_above_valence_edge_in_hse06_ev": {"mean": 1.01, "standard_deviation": 0.08, "sites": 6}, "cells_found_to_trap_one_electron_stably_with_nothing_added_in_hse06": "6 of 6", "level_of_that_electron_above_valence_edge_in_hse06_ev": {"mean": 4.6, "standard_deviation": 0.14, "sites": 6}}, "run_times": ["a batch of r²SCAN relaxations in our DFT code, 228 runs (105 to 106 atoms): 13 to 1,727 s each on 16 vCPUs (AMD EPYC, Intel Xeon).", "a batch of HSE06 relaxations in our DFT code, 58 runs (2 to 106 atoms): 13 to 835 s each on 16 vCPUs (AMD EPYC, Intel Xeon).", "a batch of HSE06 single points in our DFT code, 12 runs (106 atoms): 75 to 132 s each on 16 vCPUs (AMD EPYC)."]}